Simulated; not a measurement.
{"formula": "Sr2ZnMoO6", "space_group": "I4/m", "property": "doping limits", "method": {"name": "r²SCAN supercells of the charged native defects, at one k-point, corrected for their size, and set against HSE06's band edges", "program": "VASP 6.6.1, with our DFT code for the band edges and the permittivity, and pydefect 0.10.1 for the correction", "known_error": "Where two crystals' limits differed by 0.75 eV or more, the one with the lower value had reached the higher measured carrier density in 26 of 26 p-type pairs, mostly against three oxides, and 36 of 47 n-type ones, and in wide gaps the limits can be too hopeful by 0.7 eV or more."}, "notes": ["The limits are from vacancies of Sr, Zn, Mo and O; the vacancy of a whole MoO₆ ion; interstitial Sr, Zn, Mo and O; the antisites O on Sr, O on Zn, O on Mo, Sr on O, Zn on O, Mo on O, Mo on Sr, Mo on Zn, Sr on Mo and Zn on Mo. Net charges are in brackets, with any spin. With its electrons paired, each is taken at its usual charges, or, if it has none, at growing charges of both signs, up to one that is too great for it, and beyond 4 only as far as its ions' full charges lead. Unpaired electrons are tried where one of those states has a level for them. A listed state needn't be the defect's stable one anywhere in the gap, and at a high charge may include carriers that the host traps beside it. No molecular ion was calculated as an interstitial. The supercell has 60 atoms, and its images lie 9.7 Å apart. There, at one mean-value k-point, away from Γ, VASP relaxed 117 defect structures with PBEsol, and then, with r²SCAN, each defect's best at each charge that it held. A relaxation stops, often at its first step in the second functional, once it is predicted to gain under 4 meV more in the first or 8 meV in the second, and that gain is counted. One that runs out of steps may have up to 50 meV left. The size correction (after Kumagai and Oba) uses a static permittivity of 30 to 37 by axis.", "A limit is the Fermi level at which the first of these native defects costs nothing, and says nothing of whether a dopant dissolves or is shallow.", "The remaining notes are on the crystal's structure and ground state.", "The gap in r²SCAN is typically 20 to 30% too narrow, by our tests."], "caution": "Some of these results are doubtful; see the notes after them.", "structure": {"cell": {"a": 5.562, "c": 8.019}, "sites": [["Sr", "4d", 0, 0.5, 0.25], ["Zn", "2a", 0, 0, 0], ["Mo", "2b", 0, 0, 0.5], ["O", "4e", 0, 0, 0.2607], ["O", "8h", 0.2189, 0.302, 0]], "relaxed_in": "r²SCAN", "starting_structure": "a measured one from the Crystallography Open Database"}, "values": {"host_band_gap_eV": 3.64, "p_type_limit_above_valence_band_eV": 2.11, "n_type_limit_below_conduction_band_eV": -0.3, "growth_for_these_limits": "the best for each doping", "are_only_lower_bounds": true}, "ground_state": {"method": "r²SCAN", "program": "our DFT code", "energy_above_hull_meV_per_atom": 3, "magnetic_order": "none"}, "notes_on_the_results": {"notes": ["Aligned by the mean electrostatic potential, HSE06's valence-band top lies 0.89 eV below r²SCAN's, and its conduction-band bottom 0.24 eV above r²SCAN's, whose gap is 2.52 eV with the supercell's settings. HSE06 can make a gap this wide too narrow, and both limits too hopeful. In our tests the limits were up to 0.7 eV too hopeful in main-group oxides and nitrides, and the gaps fell shortest in salts, while those of titanates and a tantalate were about right. The chemical potentials are bounded by the crystal's competing phases, calculated in our DFT code with r²SCAN at 0 K, and by O₂ at 1000 K and 1 bar, with free energies from CODATA and the NIST-JANAF tables. Any lower form of its own formula is ignored. These energies put the crystal 3 meV per atom above its competing phases of other formulas, which is within the functional's error, so it is taken as level with them, which narrows the chemical potentials' range or fixes them.", "p-type limit: 2.11 eV, counted from the valence-band top into the gap. With the Fermi level there, Mo on Zn (4+) costs nothing. This is with chemical potentials, counted from the elements at 0 K, of −4.95 eV for Sr, −2.17 eV for Zn, −7.28 eV for Mo and −1.10 eV for O, in equilibrium with O₂ gas at 1000 K and 1 bar, solid ZnO from the Materials Project, solid Sr₃MoO₆ (structure by analogy) and solid SrMoO₄ from the Materials Project. The limit depends on how stable solid Sr₃MoO₆ really is, for which only a predicted structure was used.", "In that growth, with the Fermi level at the valence-band top, the formation energies, in the order in which the donors would pin it, are −8.43 eV for Mo on Zn (4+), −5.04 eV for Mo on Zn (3+, spin 1/2), −2.97 eV for the O vacancy (2+), −6.63 eV for the MoO₆ vacancy (6+), −3.63 eV for Mo on Sr (4+), −3.06 eV for Zn on O (4+), −4.18 eV for Mo on O (8+), −2.74 eV for interstitial Mo (6+), −2.80 eV for Mo on O (7+, spin 1/2), −1.59 eV for Sr on O (4+), −0.93 eV for Mo on Sr (3+, spin 1/2), −1.04 eV for interstitial Mo (5+, spin 1/2), −0.29 eV for Mo on O (6+), −0.05 eV for Zn on O (3+, spin 1/2), 0.09 eV for interstitial Zn (2+), 1.24 eV for Mo on O (5+, spin 1/2), 1.43 eV for interstitial Sr (3+, spin 1/2), 3.43 eV for Mo on O (4+), 2.16 eV for interstitial Sr (2+), 2.19 eV for Zn on O (2+), 2.71 eV for O on Zn (2+), 5.78 eV for Mo on O (3+, spin 1/2), 3.47 eV for O on Zn (+, spin 1/2), 4.17 eV for O on Sr (+, spin 1/2), 8.74 eV for Mo on O (2+), 5.48 eV for interstitial Sr (+, spin 1/2), 11.03 eV for O on Mo (2+), 7.64 eV for O on Mo (+, spin 1/2) and 12.02 eV for Mo on O (+, spin 1/2). Where a defect costs more at a greater charge, by these energies it never takes that charge with the Fermi level in the gap. For a lower form of Sr on O (4+), a lower form of Mo on O (6+) and a lower form of Mo on O (8+) there is only a rough estimate from PBEsol, by which each would pin the Fermi level later. Mo on Zn (4+) has 6 O at 1.92 Å, where Zn had 6 O at 2.08 Å.", "n-type limit: −0.30 eV, counted from the conduction-band bottom into the gap, and so inside the band. Only with the Fermi level there would the Zn vacancy (2−) cost nothing. In a gap this wide, the error in that edge leaves it open whether n-type doping is hindered. This is with chemical potentials, counted from the elements at 0 K, of −2.78 eV for Sr, 0.00 eV for Zn, −0.76 eV for Mo and −3.27 eV for O, in equilibrium with elemental Zn, solid ZnO from the Materials Project, solid Sr₃MoO₆ (structure by analogy) and solid SrMoO₄ from the Materials Project.", "In that growth, with the Fermi level at the conduction-band bottom, the formation energies, in the order in which the acceptors would pin it, are 0.60 eV for the Zn vacancy (2−), 1.41 eV for Zn on Mo (4−), 1.21 eV for the Sr vacancy (2−), 4.47 eV for the Mo vacancy (6−), 2.69 eV for Zn on Mo (3−, spin 1/2), 4.20 eV for Sr on Mo (4−), 5.89 eV for the Mo vacancy (5−, spin 1/2), 2.77 eV for interstitial O (2−), 5.86 eV for Sr on Mo (3−, spin 1/2), 11.21 eV for O on Mo (4−), 5.69 eV for O on Zn (2−), 5.70 eV for O on Sr (2−), 3.77 eV for interstitial O (−, spin 1/2), 12.15 eV for O on Mo (3−, spin 1/2), 13.93 eV for O on Mo (2−, spin 1), 7.22 eV for O on Zn (−, spin 1/2) and 15.63 eV for O on Mo (−, spin 1/2). For O on Sr (4−), O on Zn (4−), a lower form of O on Mo (4−), O on Mo (6−) and O on Mo (8−) there is only a rough estimate from PBEsol, by which each would pin the Fermi level later. Around the Zn vacancy (2−), its 6 nearest O (at first 2.08 Å away) move about 0.1 Å outwards.", "O on Sr (2+), O on Zn (4+), O on Zn (3+), O on Mo (4+) and O on Mo (3+) are left out, since each doesn't hold that charge here, and takes electrons from the valence band or from distant atoms. Sr on O (2+), Sr on O (2−), Zn on O (2−), Zn on O (−), Mo on O (2−) and Mo on O (−) are left out, since each doesn't hold that charge here, and gives electrons to the conduction band or to distant atoms. Whether a defect holds a charge was tested only in PBEsol or r²SCAN, so a state that is left out might be held with the Fermi level between r²SCAN's band edge and HSE06's. The n-type limit lies beyond r²SCAN's own band edge, so such a state could pin the Fermi level sooner. A hole or an electron in a wide orbital that is made of a band's own states is taken to move with that band's edge from r²SCAN to HSE06. The formation energies above include that change, which is 0.24 eV for interstitial Sr (+, spin 1/2) and 3.54 eV for O on Mo (2+).", "A self-trapped electron in the perfect crystal, which isn't counted here, costs nothing with the Fermi level 0.37 eV below the conduction-band bottom, so by this method it pins the Fermi level there first."]}, "run_times": {"this_property": ["Our DFT code, r²SCAN single point (10 atoms, 4×4×4 k-mesh): 12 s on 4 vCPUs (AMD EPYC 7R43).", "Our DFT code, HSE06 single point with band energies (10 atoms, 4×4×4 k-mesh, bands at 4 k-points): 35 s on 16 vCPUs (AMD EPYC).", "Our DFT code, r²SCAN single point with band energies (10 atoms, 6×6×6 k-mesh, bands at 4 k-points): 8 s on 4 vCPUs (AMD EPYC).", "Our DFT code, r²SCAN DFPT Γ-point phonons, permittivity and Born charges with their ground state (10 atoms, 5×5×5 k-mesh, further k-points of its own for the field's response): 21 s on 16 vCPUs (AMD EPYC).", "pydefect, finite-size charge corrections, 167 runs: 2 to 4 s each on 4 vCPUs (AMD EPYC), summing to 7.0 min.", "Its runs, timed or not, include those on the perfect crystal, and any on an element, but not those behind its hull of competing phases."]}}